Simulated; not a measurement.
{"material": "amorphous Sr₅₀Zr₅₀ oxide", "nominal_atomic_percent": {"O": 60.0, "Sr": 20.0, "Zr": 20.0}, "how_its_cells_were_made": "The learned potential PET-MAD-S 1.6 cooled 6 melts of about 100 atoms (starting temperature 3900 to 4300 K) at 86 to 280 K/ps, with its pressure corrected to DFT's, to 45% of their starting temperature, and then to 300 K in a few ps. VASP, in r²SCAN+rVV10 without spin, then relaxed each glass's atoms and volume at 0 K. Springs kept the hot anions from pairing. So fast a quench leaves more disorder than a real glass has, and the composition may really crystallise or unmix.", "cell": "Number 3 of 6. One cell's values scatter about the glass's.", "atoms_in_the_cell": {"O": 60, "Sr": 20, "Zr": 20}, "structure": {"method": "A learned potential's quench, last relaxed in r²SCAN+rVV10 by our DFT code.", "cubic_cell_side_angstrom": 11.749, "positions_angstrom": {"O": [[2.95, 6.34, 6.56], [11.69, 6.02, 6.21], [2.76, 4.26, 3.6], [10.44, 7.17, 3.72], [4.88, 0.26, 2.06], [4.25, 9.43, 4.1], [5.37, 8.13, 6.5], [1.27, 3.38, 6.18], [0.34, 7.96, 1.52], [4.55, 11.64, 6.18], [7.04, 10.03, 2.54], [0.01, 10.22, 8.2], [4.65, 6.38, 4.06], [6.25, 1.74, 9.92], [6.63, 10.38, 7.71], [2.88, 9.34, 6.53], [4.63, 4.76, 1.51], [9.88, 8.55, 7.37], [4.49, 3.9, 6.17], [1.75, 5.3, 1.42], [8.5, 3.75, 9.54], [3.97, 11.44, 8.93], [7.55, 2.2, 7.0], [9.87, 9.8, 1.1], [0.83, 10.09, 2.96], [8.1, 7.78, 5.17], [11.38, 0.21, 0.92], [0.13, 9.02, 10.74], [9.22, 5.16, 5.96], [9.26, 10.64, 10.25], [3.93, 3.52, 9.14], [2.18, 7.21, 3.88], [3.22, 2.31, 0.18], [3.44, 5.83, 10.57], [7.29, 11.68, 0.24], [7.12, 5.43, 7.73], [5.88, 7.45, 9.69], [11.63, 8.74, 5.43], [6.59, 2.48, 1.39], [4.95, 9.6, 11.43], [7.05, 0.7, 4.34], [9.43, 10.96, 4.89], [3.44, 7.55, 1.0], [7.07, 6.94, 0.87], [9.01, 7.85, 9.9], [8.99, 0.9, 2.18], [10.52, 3.41, 7.65], [6.05, 4.33, 11.07], [9.72, 0.28, 7.26], [7.48, 4.94, 3.16], [8.44, 4.31, 0.49], [1.66, 1.76, 2.54], [0.13, 3.04, 0.73], [11.36, 4.12, 3.68], [9.89, 2.33, 4.95], [1.99, 11.03, 0.33], [2.8, 8.33, 9.55], [0.8, 1.38, 10.15], [0.44, 11.7, 5.7], [9.19, 1.61, 10.93]], "Sr": [[10.75, 3.21, 10.35], [3.84, 9.85, 1.82], [1.26, 7.85, 7.43], [7.75, 5.91, 10.31], [5.0, 1.93, 7.68], [9.19, 3.35, 2.65], [7.33, 9.18, 11.47], [11.22, 0.49, 3.43], [1.31, 6.85, 11.43], [6.6, 9.99, 4.94], [2.63, 11.14, 4.83], [4.68, 5.69, 8.22], [7.43, 8.08, 7.79], [8.52, 8.07, 2.61], [0.27, 1.44, 7.64], [6.67, 5.69, 5.22], [7.95, 0.35, 8.89], [1.85, 10.59, 9.68], [4.27, 2.49, 2.53], [4.8, 0.3, 11.2]], "Zr": [[10.79, 10.43, 6.35], [9.37, 0.0, 0.41], [1.35, 1.31, 0.32], [7.41, 2.65, 11.26], [10.33, 9.23, 9.45], [1.05, 3.71, 2.42], [0.17, 9.89, 0.93], [2.8, 4.58, 5.6], [6.88, 0.26, 2.31], [4.27, 7.85, 10.77], [11.12, 4.15, 5.77], [3.38, 6.09, 2.42], [4.06, 3.98, 10.99], [3.84, 7.89, 5.25], [4.6, 10.24, 7.51], [8.45, 3.91, 7.6], [8.62, 1.01, 5.59], [9.98, 7.2, 5.68], [6.7, 5.06, 1.39], [0.47, 8.12, 3.52]]}}, "density": {"method": "The volume that VASP's r²SCAN+rVV10 gave after the learned potential's quench.", "known_error": "It was 4% from the measured density (root mean square) in 45 oxide glasses and dense films.", "g_per_cm3": 4.65}, "thermal_conductivity": {"method": "Calculated by the harmonic theory of Allen and Feldman, in r²SCAN+rVV10 without spin, by our plane-wave PAW DFT code. That relaxed the cell's atoms again at its volume, to 0.003 eV/Å, and found its force constants by perturbation theory, at 500 eV and Γ. They were interpolated to 4×4×4 wavevectors, with the long-ranged forces of the Born charges. A mode's diffusivity sums its couplings to the others by the heat flux, and we gave that sum's delta function a Gaussian's standard deviation of 0.9 meV, which is four spacings of the lower half of the modes. The modes have Bose–Einstein statistics, and the structure is frozen at every temperature. Anharmonicity, the long free paths of sound waves, any electrons' heat and a film's interfaces are left out.", "known_error": "It usually reads low, and it failed its check on films. For about 55 bulk oxide glasses at room temperature, it gave a median 0.8 of the measured value, and 0.65 to 1.1 for eight in ten. About a quarter of those were measured as diffusivities, which we multiplied by our own heat capacities. For 19 oxide and nitride films the median was 0.8 too, but that range was 0.5 to 1.6, and it predicted the changes between one laboratory's films no better than assuming none. In–Zn and In–Ga–Zn oxides read 0.45 to 0.75, and no oxide of Hf or Zr could be checked. Other temperatures are nearly unchecked, and the cold values can be much lower still, as Si₃N₄'s was at 100 K.", "at_300_k_w_per_m_k": 0.68, "along_x_y_and_z_at_300_k_w_per_m_k": [0.624, 0.703, 0.712], "by_temperature_w_per_m_k": {"100 K": 0.391, "150 K": 0.509, "200 K": 0.588, "250 K": 0.642, "300 K": 0.68, "400 K": 0.725, "500 K": 0.749, "600 K": 0.763}}, "dielectric_response": {"method": "Perturbation theory in r²SCAN+rVV10 by our DFT code, on a shifted 2×2×2 mesh, with the ions' part from the harmonic modes at Γ. One soft mode can dominate that part in a cell.", "known_error": "These weren't themselves checked against measurements. In 356 oxide cells both constants were a median 2% above those of a method in VASP, whose static constant erred by about 25% against measured oxides. That one was 1.6 to 1.8 times too high for five of nine films with much La or Zr, and only 0.4 to 0.6 of the four highest measured constants, those of Nb₂O₅, SrTa₂O₆, LaLuO₃ and a bismuth borate.", "electronic_dielectric_constant": 3.58, "static_dielectric_constant": 14.6, "mean_born_charges_e": {"O": -2.32, "Sr": 2.5, "Zr": 4.47}}, "notes_on_the_results": {"remarks": ["1 of the 6 melts showed Bragg peaks at first, and ended amorphous only when cooled again, faster."]}, "run_times": ["r²SCAN+rVV10 relaxation, perturbation theory with a field and Allen–Feldman sums in our DFT code (100 atoms): 699 s on 16 vCPUs (AMD EPYC)."]}